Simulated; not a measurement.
{"formula": "Sr2CuReN4", "space_group": "P2_1/m", "property": "spin–orbit splittings at the band edges", "method": {"name": "r²SCAN with spin–orbit coupling", "program": "dft", "known_error": "In our tests on 11 semiconductors with no atom heavier than tellurium, r²SCAN's split-off energies were typically 5% under the measured ones (in Carrier and Wei, arXiv:cond-mat/0403409), while its gaps are usually too narrow, and its spin splittings have had only one test against measurement (Sakano et al., arXiv:1205.3005)."}, "notes": ["The bands, and so the gap, were made self-consistent with spin–orbit coupling, with no atom moved.", "The crystal has an inversion, which with time reversal keeps every level twofold, so no band's spins are split.", "Coordinates of k are in the reciprocal axes of the conventional cell."], "structure": {"cell": {"a": 6.254, "b": 5.833, "c": 7.124, "beta": 109.11}, "sites": [["Sr", "2e", 0.1844, 0.25, 0.4177], ["Sr", "2e", 0.2683, 0.25, 0.9412], ["Cu", "2e", 0.6625, 0.25, 0.3762], ["Re", "2e", 0.7179, 0.25, 0.7964], ["N", "2e", 0.8964, 0.25, 0.0513], ["N", "2e", 0.9001, 0.25, 0.6319], ["N", "4f", 0.4674, 0.5031, 0.2497]], "relaxed_in": "r²SCAN", "starting_structure": "a guess, made by putting other elements into another crystal's structure, and relaxing or resizing it with learned potentials"}, "values": {"r²SCAN_gap_without_the_coupling_eV": 0.97, "r²SCAN_gap_with_the_coupling_eV": 0.97, "valence_top_at": "zone-boundary point k = (0.5, 0, 0)", "conduction_bottom_at": "Γ", "valence_spin_splitting_meV": 0, "valence_spin_splitting_coefficient_α_eV_Å": 0, "conduction_spin_splitting_meV": 0, "conduction_spin_splitting_coefficient_α_eV_Å": 0}, "ground_state": {"method": "r²SCAN", "program": "dft", "energy_above_hull_meV_per_atom": 0, "magnetic_order": "none"}, "notes_on_the_results": {"notes": ["Without the coupling, neither edge is a threefold level that lies clear of the other bands, so no split-off energy is given.", "The remaining notes are on the crystal's structure and ground state.", "At its size, the gap in r²SCAN is typically 20 to 40% too narrow, by our tests, and can be under half the real one."]}, "run_times": {"this_property": ["r²SCAN+SOC single point with band energies (16 atoms, 60 k-points, with a search for the band edges over many further k-points): 28 s on 16 vCPUs (Intel Xeon)."]}}